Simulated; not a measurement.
{"formula": "Cs6K3AlSb4", "space_group": "P6_3/mmc", "property": "band gap under pressure", "method": {"name": "r²SCAN+rVV10, from cells of slightly less and more volume with the shape and atoms relaxed, at 0 K", "program": "dft", "known_error": "In our tests of r²SCAN on nine mostly stiff crystals without moments, the gap's dE/d ln V was on average 1.0 eV from the measured one and its dE/dP 7 meV per GPa, though a soft crystal's error per GPa can be many times that."}, "notes": ["The slopes leave out spin–orbit coupling, which can change them.", "The remaining notes are on the crystal's structure and ground state.", "Without spin–orbit coupling, a narrow gap in r²SCAN+rVV10 of a compound of Sb, Te, Hg or Tl can be too wide as well as too narrow."], "structure": {"cell": {"a": 10.948, "c": 11.463}, "sites": [["Cs", "12k", 0.2094, 0.4188, 0.5426], ["K", "6h", 0.1193, 0.2386, 0.25], ["Al", "2c", "1/3", "2/3", 0.25], ["Sb", "2a", 0, 0, 0], ["Sb", "6h", 0.4731, 0.9462, 0.25]], "relaxed_in": "r²SCAN+rVV10", "starting_structure": "a measured one from the Crystallography Open Database"}, "values": {"gap_slope_with_pressure_meV_per_GPa": 148, "gap_slope_with_log_volume_eV": -2.35, "least_direct_gap_slope_with_log_volume_eV": -2.35, "hydrostatic_bulk_modulus_GPa": 15.9}, "ground_state": {"method": "r²SCAN+rVV10", "program": "dft", "energy_above_hull_meV_per_atom": 0, "band_gap_eV": 1.12, "band_gap_with_spin_orbit_eV": 1.08, "magnetic_order": "none"}, "notes_on_the_results": {"notes": ["With 2% less and more volume (steps of 0.02 in ln V), and the shape and atoms relaxed, the pressure changes by +0.33 and −0.30 GPa, which is a bulk modulus of 15.9 GPa. Each 1% of volume changes a by 0.32% and c by 0.37%.", "The r²SCAN+rVV10 gap changes by +43 meV when squeezed and by −51 meV when stretched, so dE/d ln V is −2.35 eV and dE/dP is 147.6 meV per GPa.", "The gap stays direct, so the least direct gap has nearly the same slope."]}, "run_times": {"this_property": ["r²SCAN+rVV10 relaxation in a fixed cell, 5 runs (28 atoms, 4×4×4 k-mesh): from 22 s (1 step) to 51 s (4 steps) on 16 vCPUs (AMD EPYC), summing to 3.0 min.", "r²SCAN+rVV10 single point with band energies, 3 runs (28 atoms, bands at 24 k-points): from 27 s (18 k-points) to 32 s (2×2×2 k-mesh) on 16 vCPUs (AMD EPYC), summing to 91 s.", "Together these used 73 vCPU-minutes."]}}